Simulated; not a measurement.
{"formula": "SbTeAt", "space_group": "C2/m", "property": "relaxed structure and formation energy", "method": {"name": "r²SCAN+rVV10", "program": "our DFT code", "known_error": "On crystals of molecules or chains in our tests, it missed measured formation enthalpies by 0.07 eV per atom and volumes by 3% on average."}, "notes": ["A learned potential took the relaxation's first steps, and DFT finished it. No distortion of lower symmetry was looked for, except any that an order of spins or orbitals brings, so the crystal may be unstable against one.", "The values with spin–orbit coupling rest on a further run, with no atom moved. All the others leave it out. In our tests on six compounds, our DFT code and VASP differed by 0.01 eV per atom on average in the coupling's effect on the formation energy.", "The hull is built from a list of measured and predicted phases of these elements, in the same method. Most of those were relaxed by a learned potential and then loosely by DFT, which in a few left the potential's cell as it was.", "Nearly all the compounds of At from which the hull is built are copies of like elements' compounds, so a missing competing phase is likelier than usual.", "Spin–orbit coupling, left out unless a result names it, is strong in At. In our r²SCAN tests it raised four astatides' formation energies by 0.2 eV per At atom, lowered KAtF₄'s by as much, and narrowed the astatides' gaps by up to 0.9 eV.", "Astatine has no stable isotope, so this crystal is radioactive.", "Its two gaps alone don't show whether spin–orbit coupling has inverted the bands.", "Without spin–orbit coupling, a narrow gap in r²SCAN+rVV10 of a compound of Sb, Te, Hg or Tl can be too wide as well as too narrow.", "With spin–orbit coupling a gap in r²SCAN+rVV10 is usually too narrow, unless the bands are inverted, so it needn't be nearer the real one than the gap without."], "structure": {"cell": {"a": 14.016, "b": 4.291, "c": 9.506, "beta": 129.27}, "sites": [["Sb", "4i", 0.1331, 0, 0.258], ["Te", "4i", 0.1768, 0, 0.5931], ["At", "4i", 0.4153, 0, 0.1334]], "relaxed_in": "r²SCAN+rVV10", "before_relaxation": {"source": "a guess, made by putting other elements into another crystal's structure, with its cell estimated from like compounds, by learned potentials and a fit to DFT's volumes", "space_group": "C2/m", "cell": {"a": 14.731, "b": 4.33, "c": 9.762, "beta": 131.14}, "sites": [["Sb", "4i", 0.1255, 0, 0.2601], ["Te", "4i", 0.1882, 0, 0.6055], ["At", "4i", 0.4192, 0, 0.1431]]}}, "values": {"formation_energy_eV_per_atom": -0.195, "energy_above_hull_meV_per_atom": 0, "band_gap_eV": 0.8, "gap_is_direct": false, "least_direct_gap_eV": 1.0, "density_g_per_cm3": 6.89, "volume_Å3_per_atom": 36.88, "magnetic_order": "none", "formation_energy_with_spin_orbit_eV_per_atom": -0.163, "band_gap_with_spin_orbit_eV": 0.31, "least_direct_gap_with_spin_orbit_eV": 0.31, "dimensions_of_bonding": 1, "is_polar": false, "nearest_neighbours_Å": {"Sb–Te": 2.84, "Sb–At": 3.28}, "neighbours": {"Sb": "3 Te (1 at 2.84 and 2 at 2.99 Å) and 2 At at 3.28 Å [SbTe₃At₂ square pyramid]", "Te": "3 Sb (1 at 2.84 and 2 at 2.99 Å)", "At": "2 Sb at 3.28 Å (82° apart)"}, "shortest_distances_of_other_pairs_Å": {"Sb–Sb": 3.85}, "lowest_mixture_of_other_formulas": [{"formula": "Sb3TeAt7", "space_group": "P3m1", "share_of_atoms": 0.524, "formation_energy_eV_per_atom": -0.211, "structure_is_by_analogy": true}, {"formula": "Sb2Te3", "space_group": "R-3m", "share_of_atoms": 0.476, "formation_energy_eV_per_atom": -0.128, "structure_is_from": "the Materials Project"}], "energy_above_that_mixture_meV_per_atom": -23}, "notes_on_the_results": {"notes": ["Through its 3 Te, Sb shares edges with 2 Sb, and corners with 2 Sb (Sb–Te–Sb 92°). That count leaves out At.", "The strongest bonds, judged by their lengths, form chains, and the shortest contact between those is Sb–Sb at 3.85 Å.", "The formation energy is relative to rhombohedral Sb, trigonal Te and solid At₂ (a calculated form, as the solid has never been made).", "Another structure of this formula, one built by analogy with a form of BiTeI, in space group P3m1, whose strongest bonds, judged by their lengths, form layers, is level with the crystal, and its volume is about 2% larger.", "The relaxed crystal is itself among the listed phases, one built by analogy with a form of SbTeI.", "No moments survive from a start with parallel spins.", "The band gap is indirect, from a point near k = (0.06, 0.2, 0.14) to a point near k = (0.2, 0, 0.4). The least direct gap lies at the zone-boundary point k = (1, 0, −0.5). Here k is in the reciprocal axes of the conventional cell."]}, "run_times": {"relaxation_and_ground_state": ["The learned potential PET-MAD, first guess at the structure, which DFT may not use (6 atoms): 12 s on 4 vCPUs (Intel Xeon).", "Our DFT code, r²SCAN+rVV10 single point, 2 runs (6 atoms): 20 s (60 k-points) and 72 s (48 k-points, spin-polarised) on 4 vCPUs (Intel Xeon).", "Our DFT code, r²SCAN+rVV10 relaxation, 2 runs (6 atoms): 73 s (200 k-points, 8 steps) and 3.1 min (81 k-points, 31 steps) on 16 vCPUs (Intel Xeon).", "Our DFT code, r²SCAN+rVV10 single point with band energies (6 atoms, 120 k-points, bands at 170 k-points): 14 s on 16 vCPUs (Intel Xeon).", "Our DFT code, r²SCAN+rVV10 single point with band energies, 2 runs (6 atoms, 120 k-points): 23 s (bands at 10 k-points) and 44 s (bands at 69 k-points) on 4 vCPUs (Intel Xeon).", "Our DFT code, r²SCAN+rVV10+SOC single point with band energies, 2 runs (6 atoms, 60 k-points): 28 s (bands at 12 k-points) and 7.2 min (with a search for the band edges over many further k-points) on 16 vCPUs (Intel Xeon).", "Together these used 3.5 vCPU-hours."]}}